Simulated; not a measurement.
{"formula": "Rh7In3", "space_group": "C2/m", "property": "electric field gradients and quadrupole couplings", "method": {"name": "r²SCAN", "program": "dft", "known_error": "In our tests on 74 crystals, 83 quadrupole couplings of various elements lay typically 10% from the measured ones, and within 25% four times in five, though small ones can be far off."}, "notes": ["The gradients are for atoms at rest. Vzz is the tensor's principal value of largest size. A coupling is the size of eQVzz/h, for the isotope's tabulated quadrupole moment Q (Stone, IAEA, INDC(NDS)-0833, 2021). A site's number counts its element's sites in the structure's order.", "Spin–orbit coupling is left out, which can move the gradients at and beside In. In our tests it moved some heavy elements' by next to nothing, and Bi's in Bi₂Se₃ by over half."], "caution": "Some of these results are doubtful; see the notes after them.", "structure": {"cell": {"a": 14.208, "b": 4.048, "c": 5.547, "beta": 104.85}, "sites": [["Rh", "2a", 0, 0, 0], ["Rh", "4i", 0.2026, 0, 0.6061], ["Rh", "4i", 0.4004, 0, 0.1997], ["Rh", "4i", 0.4023, 0, 0.6908], ["In", "2c", 0, 0, 0.5], ["In", "4i", 0.1937, 0, 0.1119]], "relaxed_in": "r²SCAN", "starting_structure": "a calculated one from the Open Quantum Materials Database"}, "values": {"sites": {"Rh1": {"Vzz_1e21_V_per_m2": -3.69, "asymmetry": 0.96}, "Rh2": {"Vzz_1e21_V_per_m2": 2.8, "asymmetry": 0.05}, "Rh3": {"Vzz_1e21_V_per_m2": 2.29, "asymmetry": 1.0}, "Rh4": {"Vzz_1e21_V_per_m2": -1.91, "asymmetry": 0.63}, "In1": {"Vzz_1e21_V_per_m2": -1.04, "asymmetry": 0.87, "Vzz_axis": "along b", "isotope": "115In", "quadrupole_coupling_size_MHz": 19.4, "highest_NQR_line_MHz": 3.02}, "In2": {"Vzz_1e21_V_per_m2": -3.9, "asymmetry": 0.74, "Vzz_axis": "at 40° to its shortest bond (to Rh)", "isotope": "115In", "quadrupole_coupling_size_MHz": 72.9, "highest_NQR_line_MHz": 11.6}}}, "ground_state": {"method": "r²SCAN", "program": "dft", "energy_above_hull_meV_per_atom": 92, "magnetic_order": "none"}, "notes_on_the_results": {"notes": ["By Löwdin's projections, In1's p orbital along the axis of Vzz holds 0.73 electrons, and the two across it 0.72 each on average; In2's p orbital along the axis of Vzz holds 0.76 electrons, and the two across it 0.71 each on average. These counts move charge from anions to cations, so they compare only between sites with like neighbours, and to about 0.03 electron. In our tests an imbalance of under 0.2 electron followed the gradient poorly.", "At Rh1, Rh2, Rh3 and Rh4, a coarser mesh of k-points may change the gradient by up to a quarter, or by 0.04 × 10²¹ V/m² where it is small.", "Where the asymmetry is near 1, Vzz's sign and axis say little."]}, "run_times": {"this_property": ["r²SCAN single point with electric field gradients, 2 runs (10 atoms): 29 s (1,344 k-points) and 82 s (2,646 k-points) on 16 vCPUs (Intel Xeon).", "r²SCAN single point (10 atoms, 576 k-points): 20 s on 16 vCPUs (Intel Xeon).", "Together these used 35 vCPU-minutes."]}}